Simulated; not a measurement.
{"formula": "Tl3CdNi2F9", "space_group": "P-3m1", "property": "refractive index and optical absorption", "method": {"name": "r²SCAN+U by independent particles, moved to HSE06's gap, without excitons, local fields, phonons or spin–orbit coupling", "program": "dft", "known_error": "We have no test on magnets, and in our tests on 54 other crystals with direct gaps over 1.2 eV, it missed the refractive index measured below the gap by 3% on average."}, "notes": ["In a magnet one shift for all transitions is crude, and those within an ion's own shell, which colour many such crystals, are missing. If p, d or f levels of Tl form a band edge, spin–orbit coupling mixes them, which can brighten a weak or forbidden transition, though not one that parity forbids.", "Spin–orbit coupling, which is left out, narrows the band gap by an estimated 0.10 eV, and may move the onsets by as much.", "The onsets share the error of HSE06's gap. In our tests on 44 magnetic insulators of 3d metals, HSE06 missed the measured gap, mostly an edge of absorption, by 0.7 eV on average, and was usually too wide.", "The remaining notes are on the crystal's structure and ground state.", "In our tests on five chlorides and bromides, the gap in r²SCAN with a U was up to 1.5 eV too narrow. We have tested no fluoride, whose gap may be several eV too narrow.", "r²SCAN+U can choose the wrong magnetic order, or give one to a crystal that really has none."], "values": {"refractive_index_at_long_wavelengths": 1.82, "electronic_permittivity": 3.3, "refractive_index_at_589_nm": 1.85, "birefringence_at_long_wavelengths": 0.001, "birefringence_at_589_nm": 0.001, "abbe_number": 33, "onset_of_direct_absorption_at_1_per_μm_eV": 4.82, "onset_above_band_gap_eV": 0.16, "onset_of_direct_absorption_at_10_per_μm_eV": 5.01, "direct_absorption_at_589_nm_per_μm": 0, "efficiency_of_an_ideal_solar_cell_0.5_μm_thick_by_direct_absorption_percent": 0.0}, "structure": {"cell": {"a": 5.909, "c": 7.281}, "sites": [["Tl", "1a", 0, 0, 0], ["Tl", "2d", "1/3", "2/3", 0.3276], ["Cd", "1b", 0, 0, 0.5], ["Ni", "2d", "1/3", "2/3", 0.8439], ["F", "3e", 0.5, 0, 0], ["F", "6i", 0.1747, 0.8253, 0.6815]], "relaxed_in": "r²SCAN+U (U = 2.4 eV on Ni)", "starting_structure": "a calculated one from the Alexandria database"}, "ground_state": {"method": "r²SCAN+U", "program": "dft", "energy_above_hull_meV_per_atom": 0, "magnetic_order": "antiferromagnetic"}, "notes_on_the_results": {"notes": ["Every transition is moved up by 0.81 eV, which makes the least direct gap 4.80 eV, as in HSE06. The band gap in HSE06 is 4.66 eV, and without phonons nothing is absorbed between the two.", "The transition across r²SCAN+U's least direct gap, at L, is weak: its Kane energy 2|p|²/m is 0.52 eV, as a mean over polarisations (0.36 across c and 0.85 along c). The first transition at that point whose mean Kane energy is 1 eV or more lies 0.14 eV higher.", "The polarisations' onsets lie close together: their spread, from where one reaches 1 per μm to where all do, is 0.03 eV.", "Up to 12 eV, the mean ε₂, smoothed by 0.1 eV, has peaks of 0.98 at 5.2 eV, 3.8 at 6.5 eV, 3.9 at 7.0 eV and 5.3 at 9.0 eV."]}, "run_times": {"this_property": ["HSE06 single point with band energies (15 atoms, 36 k-points, bands at 2 k-points, spin-polarised): 78 s on 16 vCPUs (Intel Xeon).", "r²SCAN+U single point with independent-particle optics (15 atoms, 240 k-points, 136 bands, k·p interpolation between the k-points, spin-polarised): 72 s on 16 vCPUs (Intel Xeon).", "r²SCAN+U single point with independent-particle optics (15 atoms, 240 k-points, 1 k-point for the optics, 37 empty bands, spin-polarised): 58 s on 16 vCPUs (Intel Xeon).", "Together these used 55 vCPU-minutes."]}}